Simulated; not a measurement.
{"formula": "MoN", "space_group": "Pnma", "property": "surface energy and work function", "of": {"face": "(1 0 1)", "termination": "N, with 2 Mo at 0.14 Å beneath it as cut"}, "method": {"name": "r²SCAN on a slab", "program": "dft", "known_error": "In our r²SCAN tests, work functions were 0.2 eV too low on average and up to 0.7 (37 faces of 16 crystals), and five elements' mean surface energies within 21% of measurement; compounds' are untested."}, "notes": ["The surface stress is rough: in our test on one face of a metal, it went from 0.8 to 1.9 N/m with the mesh and the thickness.", "The cut breaks 27.9 Mo–Mo (2.65 to 2.82 Å) and 27.9 Mo–N (2.15 to 2.18 Å) bonds per nm², for the two new faces together.", "The slab is bare and stoichiometric. A learned potential (PET-OMat) chose its cut and starting positions, from which r²SCAN relaxed it. A reconstruction may have been missed, and no other thickness was tried.", "The remaining notes are on the crystal's structure and ground state.", "A measured crystal that otherwise matches it is reported with a distortion to a lower symmetry, which the calculated one lacks."], "values": {"surface_energy_J_per_m2": 2.32, "work_function_eV": 3.74, "tensile_surface_stress_averaged_over_directions_N_per_m": 2.4, "outer_atoms_move_out_from_slab_middle_A": {"N": 0.05}}, "measured": ["Measured on MoN (phase not stated): work function 5.33 eV (capacitor top electrode material)."], "structure": {"cell": {"a": 5.617, "b": 2.854, "c": 5.018}, "sites": [["Mo", "4c", 0.0022, 0.25, 0.2221], ["N", "4c", 0.2333, 0.25, 0.582]], "relaxed_in": "r²SCAN", "starting_structure": "a guess, made by putting other elements into a known structure and scaling its cell", "slab": {"atoms": 24, "thickness_A": 11.2, "surface_cell": {"a": 2.85, "b": 7.53, "gamma": 90.0}}}, "ground_state": {"method": "r²SCAN", "program": "dft", "energy_above_hull_meV_per_atom": 30, "magnetic_order": "none"}, "notes_on_the_results": {"notes": ["Another cut of this face gives 2.32 J/m²."]}, "run_times": {"this_property": ["The learned potential PET-OMat, first guess at the structure, which DFT may not use (8 atoms): 11 s on 4 vCPUs (AMD EPYC).", "The learned potential PET-OMat, screening and relaxations of candidate slabs, 4 runs (at most 112 atoms): from 41 s (1 face) to 3.9 min (13 faces) on 16 vCPUs (AMD EPYC), summing to 6.6 min.", "r²SCAN relaxation in a fixed cell, 5 runs (cell with vacuum): from 37 s (24 atoms, 65 k-points, 5 steps) to 1.7 min (48 atoms, 49 k-points, 9 steps) on 16 vCPUs (Intel Xeon), summing to 4.7 min.", "r²SCAN single point, 8 runs: from 5 s (8 atoms, 2,508 k-points) to 99 s (48 atoms, 100 k-points, cell with vacuum) on 16 vCPUs, summing to 5.2 min.", "Together these used 4.4 vCPU-hours.", "These runs were for 5 cuts of its faces together."]}}